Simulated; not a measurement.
{"formula": "Au2In3Ga9", "space_group": "Immm", "property": "Mössbauer parameters", "of": {"nucleus": "197Au"}, "method": {"name": "r²SCAN", "program": "dft", "known_error": "Those of linear gold(I) were 11 to 38% too small, and those of square-planar gold(III) up to 1.9 mm/s off, most of all where the measured one is near zero."}, "notes": ["Spin–orbit coupling is left out, which can move the gradients at and beside Au and In. In our tests it moved some heavy elements' by next to nothing, and Bi's in Bi₂Se₃ by over half.", "The line was fitted to shifts from −1.47 to +2.45 mm/s, so one outside that range may be further off."], "values": {"sites": {"Au": {"isomer_shift_mm_per_s": null, "quadrupole_splitting_mm_per_s": 1.49, "Vzz_1e21_V_per_m2": 14.0, "asymmetry": 0.15, "Vzz_axis": "along b"}}}, "structure": {"cell": {"a": 4.293, "b": 10.757, "c": 12.068}, "sites": [["Au", "4g", 0, 0.2752, 0], ["In", "2b", 0, 0.5, 0.5], ["In", "4j", 0.5, 0, 0.3254], ["Ga", "2c", 0.5, 0.5, 0], ["Ga", "8l", 0, 0.1203, 0.1706], ["Ga", "8l", 0, 0.2182, 0.3666]], "relaxed_in": "r²SCAN", "starting_structure": "a calculated one from the Alexandria database"}, "ground_state": {"method": "r²SCAN", "program": "dft", "energy_above_hull_meV_per_atom": 120, "magnetic_order": "none"}, "notes_on_the_results": {"notes": ["The parameters are for atoms at rest. Velocities are for the γ ray of 77.3 keV. The splitting has the sign of eQVzz, for the ground level's tabulated quadrupole moment Q of +547 mb (Stone, IAEA, INDC(NDS)-0833, 2021).", "At Au the isomer shift comes out as +3.18 mm/s.", "By Löwdin's projections in the DFT code, Au's d orbitals hold 9.56 electrons, and dxy + dx²−y² − (dxz + dyz)/2 − dz² is −0.07, with z along the axis of Vzz. These counts move charge from anions to cations, so they compare only between sites with like neighbours, and to about 0.03 electron. A positive imbalance makes Vzz more positive, but uneven p orbitals, which aren't counted, often outweigh it.", "The isomer shift is against a source in Pt, from the density at the nucleus by a straight line that is fitted to the measured shifts of 12 sites. It misses those by nearly a fifth of their range, so the shift isn't given as a value."]}, "run_times": {"this_property": ["r²SCAN single point with electric field gradients (14 atoms, 648 k-points): 1.8 min on 4 vCPUs (Intel Xeon).", "r²SCAN single point with electric field gradients on a coarser k-mesh as a check (14 atoms, 324 k-points): 55 s on 4 vCPUs (Intel Xeon).", "r²SCAN single point (14 atoms, 324 k-points): 21 s on 16 vCPUs (Intel Xeon).", "Together these used 17 vCPU-minutes."]}}